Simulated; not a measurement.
{"title": "A matched pair for the selective deposition of Ru: RuO₄, with HCOOH as the inhibitor, on Cu(111) and on SiOCH", "precursor": "RuO₄ [ruthenium tetroxide]", "inhibitor": "HCOOH [formic acid]", "co-reactant": "H₂ [hydrogen]", "series": ["Selective deposition: RuO₄ [ruthenium tetroxide], after each inhibitor, on two surfaces. The first is bare Cu(111), and the second is methylated amorphous SiO₂ (a model of SiOCH), with 2.8 Si–CH₃ and 1.4 OH per nm²"], "method": "Plane-wave PAW DFT, on periodic slabs. Learned potentials quenched any glass and proposed the poses and paths, and r²SCAN+rVV10 refined the lowest, so it gives the structures, bond lengths and charges. The other functionals' energies are single points on those structures, with hybrids only where the slab has a gap. A lower pose or path may exist, and only a few sorts of first reaction were searched. On a layer those were up to three sorts at what is left of the surface, and one attack on the inhibitor.", "known_errors": "Such calculations failed our test of whether they predict a measured selectivity. A kinetic rule, which we fixed beforehand, turned their energies into a call of growth on one surface, on the other, or with no selectivity. It was right for 22 of 50 published cases (44%), where always saying “no selectivity” is right for 25. Of the 25 selective cases it got 6 and had 3 backwards, and it called 9 of the other 25 selective. Where all the functionals agreed it was right for 19 of 38. On 24 further cases it got 11, as does that same guess. This tests the slabs, the energies and that rule together, and says nothing of any one energy's accuracy. The simpler comparisons of rates that are given here weren't tested themselves, and neither they nor the methods' agreement should be read as a forecast of whether or where a film grows. Each surface is one small, ideal patch, which is taken to stay as it is. A rate is that of the most reactive site that was found, however scarce, so a face with few such sites can seem as reactive as one with many. Steps, grain boundaries, dirt, later reactions, the precursor's decomposition in the gas and the growth of nuclei are left out, so a ratio of first steps' rates isn't a film's selectivity. This method's transition states missed our check against measurements: r²SCAN+rVV10 put 18 of 19, mostly of small molecules on silicon and metals, lower against the gas than experiments do, and was off by 0.38 eV on average (76% of their mean size, or 3.7 decades in a rate at 250 °C), and rev-vdW-DF2 by 0.30 eV (59%). A second check judged r²SCAN+rVV10's mean errors by pass marks that we fixed beforehand. Its measurements are mostly of small molecules, and its desorptions mostly of weakly bound ones, near 200 K. The 55 free-energy barriers to desorption from metals were 22% off, mostly too high, which passes, but is no better than guessing one value for all (rev-vdW-DF2 was 30% off, mostly too low, and misses). Without Au and Ag r²SCAN+rVV10's error is 32%, which would miss. The 31 on bare oxides and graphite were 18% off, which passes (rev-vdW-DF2 was 29% off, and misses). The 20 prefactors of desorption were 1.5 decades off, mostly too high, which only just passes, but is no better than guessing one value for all. The 16 free-energy barriers to a first reaction on metals were 26% off, mostly too low, which misses (rev-vdW-DF2 was 26% off, mostly too low, and misses). The 14 free-energy barriers to a layer's decomposition on metals were 51% off, mostly too high, which misses, and is no better than guessing one value for all (rev-vdW-DF2 was 50% off, and misses). The worst was four times too high, in a perfect layer that left its fragments no free site, and 3 more layers gave no value. The 10 chances that a precursor reacts at a collision were 4.2 decades off, too high in 8, which misses, and is no better than guessing one value for all (rev-vdW-DF2 was 4.0 decades off, too high in 8, and misses). About half of those references are our estimates from the dose that saturates a face, whereas the calculation is for its best site. The 12 chances that H₂ or CH₄ reacts at a collision with a metal were 1.6 decades off, too high in 12, which passes (rev-vdW-DF2 was 1.0 decades off, too high in 10, and passes). The 43 full layers' densities were 27% off, which misses. On metals the outcome was right for 42 of 43 molecules that react on heating, and 18 of 27 that leave whole, which misses. Another 5 of its slowest cases hadn't ended. No rate was checked for a precursor of Mo, Ru or Hf, on a native oxide, or for any precursor on a layer. The SiOCH slab may not be in its lowest form. ", "definitions": "Energies are electronic ones, in eV, with no zero-point term. A binding energy, a top and a reaction energy count from the surface and the molecule apart, and are negative where they lie lower. A reaction's top is its highest saddle, or what stands in for one, and its products may lie higher still. Its barrier is that top above the whole molecule's bound state, as it's given. No barrier was searched between that state and the gas or a path's start, so the desorption barrier is taken as the binding's size. A reaction's values are those of the site where its path was followed, and its product may lie lower at another. A table of the fastest reaction's rates takes each method's own fastest at each temperature. But on a layer each reaction's way in from the gas was followed too, and gives the top where it's the harder step. A layer's loss counts from the intact layer, with any co-reactant apart. It's that of one of the better-held molecules, so a weaker one may go sooner, and the last ones later. A method that has no value for it is given r²SCAN+rVV10's in the fates. Those and the uptakes are a freshly dosed layer's, before any co-reactant. A star marks what is bound to the surface, and ·H a molecule or ligand that has taken up a hydrogen.", "rates": {"about": "Rates are by transition-state theory, from each named method's energies on r²SCAN+rVV10's structures, with a value for each temperature. The spread is the range of the methods' logarithms. rev-vdW-DF2 and optB88-vdW are close kin, so their agreement shows little. Gases are ideal, with their translation, rigid rotation, symmetry number and spin. Calculated vibrations are r²SCAN+rVV10's harmonic ones, of the whole molecule and of the surface's light atoms that it engages. A small imaginary one counts as real, and any under 50 cm⁻¹ is raised to that. Vibrations from the clean face are r²SCAN+rVV10's harmonic ones for the same sort of state without the inhibitor, so they leave out any entropy that crowding takes. Estimated vibrations come from a rule of ours, which turns a gas's rigid motions into soft vibrations and is fitted to calculated ones, so their prefactors are only typical ones. On 919 calculated states, most of them outside that fit, it misses the free energy's thermal part by 12% on average (about 13-fold in a rate at 280 °C), and by far more with bulky ligands, so it's shifted to match a like calculated state where there is one. Every site is taken to cover 0.2 nm², to match the calculated one, to ignore its neighbours and to trap each molecule that strikes it while it's empty. Desorption follows from that by detailed balance. “At once” marks a constant over kT/h, about 10¹³ s⁻¹, where this theory fails and no spread is given. A reaction's rate is how fast an unreacted site is converted for good, if that were its only reaction. A product can fall back until its by-product leaves, or until a further step uses it up, which is assumed to take a second. Only the time that a site spends unreacted is counted, so a rate can exceed that step's. A layer's group that leaves as a molecule counts as lost only once it's in the gas. An H atom that splits off an arriving molecule on a metal is assumed not to return. The rate includes the wait for a molecule, so it can't exceed the collisions, and methods that all reach that limit may still differ on the barrier. Tunnelling, other conformers and a weakly bound molecule's free gliding are left out, so the spread isn't the whole error. These are single steps on an ideal face, and not rates of growth.", "celsius": [150, 250, 350], "pressures_Pa": {"precursor": 10, "inhibitor": 100, "co-reactant": 100}}, "surfaces": {"Cu(111)": {"is": "bare Cu(111)", "work_function_eV": {"r²SCAN+rVV10": 4.93}}, "SiOCH": {"is": "methylated amorphous SiO₂ (a model of SiOCH), with 2.8 Si–CH₃ and 1.4 OH per nm²", "note": "This is one patch of 1.5 nm² of one glass, whose sites differ from each other and from other patches'. It has strained small rings, and hollows about 5 Å deep. Its methyls are all on top, where a real low-k film also has them inside, and often pores.", "slab's_band_edges_from_the_vacuum_eV": {"r²SCAN+rVV10": {"highest_filled": -7.73, "lowest_empty": -1.43}, "HSE06-D3(BJ)": {"highest_filled": -8.57, "lowest_empty": -1.24}}}}, "precursor_on_the_clean_surfaces": {"Cu(111)": {"cell": "0.88 nm², 64 atoms before the gas, 4×4 k-points and 540 eV", "whole_molecule": {"held_by": "9 bonds between its O and the face's Cu and 1 bond between its Ru and the face's Cu", "shortest_distances_Å": {"its O to the face's Cu": 1.97, "its Ru to the face's Cu": 2.66}, "its_most_stretched_bond": "Ru–O, by 14%", "bader_charge_of_the_bound_molecule_e": -1.94, "binding_energy_eV": {"r²SCAN+rVV10": -3.62, "rev-vdW-DF2": -2.58, "optB88-vdW": -2.7, "spread": "1.04 eV (29%)"}, "vibrations": "calculated", "desorption": {"log10_prefactor_per_second_at_250_C": 16.9, "log10_rate_constant_per_second": {"r²SCAN+rVV10": [-25.5, -17.4, -11.9], "rev-vdW-DF2": [-13.1, -7.3, -3.5], "optB88-vdW": [-14.5, -8.4, -4.4], "spread": [12.4, 10.1, 8.4]}}}, "fastest_reaction_by_r²SCAN+rVV10_at_250_C": {"equation": "RuO₄ → RuO₃* + O*", "doubts": ["Some of these results are doubtful; see the notes after them."], "sort": "scission of its Ru–O bond", "lengths_at_its_top_Å": {"Ru–O, parting": 2.71}, "bader_charge_of_the_gas's_atoms_at_its_end_e": -2.28, "reaction_energy_eV": {"r²SCAN+rVV10": -3.31, "rev-vdW-DF2": -2.19, "optB88-vdW": -2.28, "spread": "1.12 eV (34%)"}, "vibrations": "calculated", "log10_prefactor_per_second_at_250_C": 13.0, "notes_on_the_results": {"doubts": ["By r²SCAN+rVV10 at 250 °C its product mostly falls back, so its rate rests on the assumed further step, and would be higher if that is quicker, as when its parts move apart on the metal or one of them desorbs.", "One of its bonds parts where no saddle was located, so its saddle is that of another stage.", "Its reaction energy is that of a lower form of the product, to which no way was calculated."]}}}, "SiOCH": {"cell": "1.45 nm², 109 atoms before the gas, 1×1 k-points and 540 eV", "doubts": ["Some of these results are doubtful; see the notes after them."], "whole_molecule": {"held_by": "1 hydrogen bond between its O and the face's H", "shortest_distances_Å": {"its O to the face's H": 2.04}, "bader_charge_of_the_bound_molecule_e": -0.03, "binding_energy_eV": {"r²SCAN+rVV10": -0.6, "rev-vdW-DF2": -0.48, "optB88-vdW": -0.69, "HSE06-D3(BJ)": -0.7, "ωB97M-V": -0.58, "spread": "0.22 eV (37%)"}, "vibrations": "calculated", "desorption": {"log10_prefactor_per_second_at_250_C": 15.4, "log10_rate_constant_per_second": {"r²SCAN+rVV10": [9.5, 10.7, 11.4], "rev-vdW-DF2": [11.0, 11.9, 12.5], "optB88-vdW": [8.5, 9.8, 10.7], "HSE06-D3(BJ)": [8.4, 9.8, 10.6], "ωB97M-V": [9.8, 10.9, 11.6], "spread": [2.6, 2.1, 1.9]}}}, "fastest_reaction_by_r²SCAN+rVV10_at_250_C": {"equation": "C–H* + RuO₄ → C–(RuO₄·H)*", "doubts": ["Some of these results are doubtful; see the notes after them."], "sort": "addition of the face's C–H to two of its oxo ligands", "lengths_at_its_top_Å": {"C–H, parting": 1.49, "H–O, forming": 1.12, "O–C, forming": 2.27}, "bader_charge_of_the_gas's_atoms_at_its_end_e": -1.21, "reaction_energy_eV": {"r²SCAN+rVV10": -1.36, "rev-vdW-DF2": -1.07, "optB88-vdW": -1.23, "HSE06-D3(BJ)": -2.16, "ωB97M-V": -2.54, "spread": "1.47 eV (108%)"}, "vibrations": "calculated", "log10_prefactor_per_second_at_250_C": 11.5, "notes_on_the_results": {"doubts": ["Its reaction energy is that of a lower form of the product, to which no way was calculated."]}}, "other_reactions": [{"equation": "O–H* + RuO₄ → O–RuO₃(OH)*", "r²SCAN+rVV10": {"reaction_energy_eV": 0.54}, "notes_on_the_results": {"doubts": ["At 250 °C its product mostly falls back."]}}], "notes_on_the_results": {"doubts": ["The search for poses also met a reacted state at about -1.7 eV in r²SCAN+rVV10, below the bound molecule and every product on the surface that is given. No path to it is given, so the molecule may be held more firmly than these values and rates suggest."]}}}, "inhibitor_on_the_clean_surfaces": {"Cu(111)": {"cell": "0.88 nm², 64 atoms before the gas, 4×4 k-points and 540 eV", "whole_molecule": {"held_by": "1 bond between its O and the face's Cu", "shortest_distances_Å": {"its O to the face's Cu": 2.12}, "bader_charge_of_the_bound_molecule_e": -0.05, "binding_energy_eV": {"r²SCAN+rVV10": -0.6, "rev-vdW-DF2": -0.4, "optB88-vdW": -0.45, "spread": "0.20 eV (33%)"}, "vibrations": "calculated", "desorption": {"log10_prefactor_per_second_at_250_C": 16.0, "log10_rate_constant_per_second": {"r²SCAN+rVV10": [9.8, 11.0, 11.8], "rev-vdW-DF2": [12.1, 12.8, "at once"], "optB88-vdW": [11.5, 12.4, 13.0], "spread": [2.3, 1.8, null]}}}, "fastest_reaction_by_r²SCAN+rVV10_at_250_C": {"equation": "HCOOH → O₂CH* + H*, by O–H scission", "doubts": ["Some of these results are doubtful; see the notes after them."], "sort": "scission of its O–H bond", "lengths_at_its_top_Å": {"O–H, parting": 1.49}, "bader_charge_of_the_gas's_atoms_at_its_end_e": -0.96, "vibrations": "calculated", "log10_prefactor_per_second_at_250_C": 12.9, "notes_on_the_results": {"doubts": ["By r²SCAN+rVV10 at 250 °C its H could return within a second, so its rate holds only if that H is carried off."]}}, "other_reactions": [{"equation": "HCOOH → CHO₂* + H*, by C–H scission"}]}, "SiOCH": {"cell": "1.45 nm², 109 atoms before the gas, 1×1 k-points and 540 eV", "whole_molecule": {"held_by": "1 hydrogen bond between its O and the face's H and 1 hydrogen bond between its H and the face's O", "shortest_distances_Å": {"its O to the face's H": 1.8, "its H to the face's O": 2.13}, "bader_charge_of_the_bound_molecule_e": 0.01, "binding_energy_eV": {"r²SCAN+rVV10": -0.79, "rev-vdW-DF2": -0.73, "optB88-vdW": -0.85, "HSE06-D3(BJ)": -0.77, "ωB97M-V": -0.77, "spread": "0.12 eV (15%)"}, "vibrations": "calculated", "desorption": {"log10_prefactor_per_second_at_250_C": 16.6, "log10_rate_constant_per_second": {"r²SCAN+rVV10": [8.5, 10.0, 11.1], "rev-vdW-DF2": [9.2, 10.6, 11.6], "optB88-vdW": [7.7, 9.4, 10.6], "HSE06-D3(BJ)": [8.6, 10.2, 11.2], "ωB97M-V": [8.7, 10.2, 11.2], "spread": [1.5, 1.2, 1.0]}}}, "fastest_reaction_by_r²SCAN+rVV10_at_250_C": {"equation": "OH* + HCOOH → O₂CH* + H₂O", "doubts": ["Some of these results are doubtful; see the notes after them."], "sort": "condensation of its O–H with the face's O–H group", "lengths_at_its_top_Å": {"O–H, parting": 1.17, "Si–O, parting": 1.78, "H–O, forming": 1.23, "Si–O, forming": 1.88}, "reaction_energy_with_the_by_product_in_the_gas_eV": {"r²SCAN+rVV10": 0.07, "rev-vdW-DF2": 0.12, "optB88-vdW": 0.05, "HSE06-D3(BJ)": 0.09, "ωB97M-V": 0.03, "spread": "0.09 eV"}, "desorption_barrier_of_the_by_product_eV": {"r²SCAN+rVV10": 0.39, "rev-vdW-DF2": 0.32, "optB88-vdW": 0.38, "HSE06-D3(BJ)": 0.34, "ωB97M-V": 0.37, "spread": "0.07 eV (18%)"}, "vibrations": "calculated", "log10_prefactor_per_second_at_250_C": 11.4, "notes_on_the_results": {"doubts": ["One of its bonds parts where no saddle was located, so its saddle is that of another stage."]}}, "other_reactions": [{"equation": "HCOOH → O₂CH* + H*, by O–H scission, opening one of the face's Si–O bonds", "notes_on_the_results": {"doubts": ["At 250 °C its product mostly falls back."]}}, {"equation": "HCOOH → CH₂O₂(CH₃)*, with what it took from the face in brackets"}]}}, "inhibitor_layers": {"Cu(111)": {"form": "a layer of CHO₂ from HCOOH, held by O–Cu bonds (HCOOH → CHO₂* + ½ H₂)", "molecules_in_the_cell": 10, "molecules_per_nm2": 6.7, "height_Å": 3.6, "bonds_to_the_face": {"O–Cu": {"for_each_molecule": 2.6, "mean_Å": 2.06}}, "share_of_the_face_hidden_from_above": 0.92, "widest_opening_from_above_Å": 0.9, "widest_opening_with_one_missing_Å": 3.0, "energy_of_adding_the_first_eV": {"r²SCAN+rVV10": -0.81, "rev-vdW-DF2": -0.52, "optB88-vdW": -0.62, "spread": "0.29 eV (36%)"}, "loss_by_heat": {"equation": "CHO₂* → H* + CO₂", "doubts": ["Some of these results are doubtful; see the notes after them."], "reaction_energy_with_the_by_product_in_the_gas_eV": {"r²SCAN+rVV10": 0.66, "rev-vdW-DF2": 0.36, "optB88-vdW": 0.49, "spread": "0.30 eV (45%)"}, "vibrations": "calculated", "log10_rate_per_molecule_per_second": {"r²SCAN+rVV10": [3.9, 5.8, 7.1], "rev-vdW-DF2": [5.1, 6.8, 7.9], "optB88-vdW": [4.6, 6.3, 7.5], "spread": [1.2, 1.0, 0.8]}, "notes_on_the_results": {"doubts": ["A stretch of its way has no located saddle, and a higher one may lie there."]}}}, "SiOCH": {"form": "a layer of CHO₂ from HCOOH, held by O–Si bonds, in place of some of the face's OH (HCOOH + OH* → CHO₂* + H₂O)", "doubts": ["Some of these results are doubtful; see the notes after them."], "molecules_in_the_cell": 2, "molecules_per_nm2": 1.4, "height_Å": 1.1, "bonds_to_the_face": {"O–Si": {"for_each_molecule": 1.0, "mean_Å": 1.68}}, "share_of_the_face_hidden_from_above": 0.18, "widest_opening_from_above_Å": 9.2, "widest_opening_with_one_missing_Å": 12.3, "energy_of_adding_the_first_eV": {"r²SCAN+rVV10": 0.07, "rev-vdW-DF2": 0.12, "optB88-vdW": 0.05, "HSE06-D3(BJ)": 0.08, "ωB97M-V": 0.03, "spread": "0.09 eV"}, "loss_by_H₂": {"equation": "CHO₂* + H₂ → HCOOH + H*", "doubts": ["Some of these results are doubtful; see the notes after them."], "reaction_energy_with_the_by_product_in_the_gas_eV": {"r²SCAN+rVV10": 1.05, "rev-vdW-DF2": 0.9, "optB88-vdW": 1.02, "HSE06-D3(BJ)": 0.89, "ωB97M-V": 1.02, "spread": "0.16 eV (15%)"}, "vibrations": "calculated", "log10_rate_per_molecule_per_second": {"r²SCAN+rVV10": [-18.5, -14.4, -11.6], "rev-vdW-DF2": [-17.9, -13.9, -11.2], "optB88-vdW": [-18.7, -14.6, -11.8], "HSE06-D3(BJ)": [-18.3, -14.2, -11.5], "ωB97M-V": [-20.9, -16.3, -13.2], "spread": [3.0, 2.4, 2.0]}, "notes_on_the_results": {"doubts": ["The layer is crowded, in that its weakest molecule gains 0.4 eV less than a lone one in r²SCAN+rVV10. Any one molecule's loss can relieve that, so a fast loss may only thin the layer."]}}, "notes_on_the_results": {"doubts": ["The layer that we call full hides 18% of the face, not counting the face's own groups, and has an opening 9.2 Å wide. Molecules in another form might fill that.", "At 200 °C, with the inhibitor at 100 Pa and what it gives off at 0.1 Pa, this layer's free energy is about 0.3 eV a cell above that of a layer of 1 molecule, by r²SCAN+rVV10 and a lone molecule's thermal terms. So it would fill only with more of the inhibitor, or less of that gas."]}}}, "precursor_on_a_full_layer": {"Cu(111)": {"note": "These take the layer as given, though r²SCAN+rVV10 doesn't show it to stay at 150 or 250 or 350 °C.", "cell": "1.48 nm², with 148 atoms in the slab and its layer, 2×2 k-points and a cutoff of 540 eV", "doubts": ["Some of these results are doubtful; see the notes after them."], "whole_molecule": {"held_by": "bonding of its O to the face's Cu", "shortest_distances_Å": {"its O to the face's Cu": 2.0}, "height_of_its_Ru_above_the_undisturbed_layer's_highest_heavy_atom_Å": 0.7, "bader_charge_of_the_bound_molecule_e": -0.81, "binding_energy_eV": {"r²SCAN+rVV10": -1.59, "rev-vdW-DF2": -0.9, "optB88-vdW": -1.1, "spread": "0.69 eV (43%)"}, "vibrations": "estimated", "desorption": {"log10_prefactor_per_second_at_250_C": 17.0, "log10_rate_constant_per_second": {"r²SCAN+rVV10": [-1.8, 1.8, 4.2], "rev-vdW-DF2": [6.4, 8.4, 9.8], "optB88-vdW": [4.1, 6.6, 8.2], "spread": [8.2, 6.6, 5.6]}}}, "fastest_reaction_by_r²SCAN+rVV10_at_250_C": {"equation": "[CO₂]H* + RuO₄ → [CO₂]ORuO₂(OH)*, where the inhibitor's group is in square brackets", "sort": "an attack at a C–H bond of the inhibitor's, whose carbon is bonded to O", "lengths_at_its_top_Å": {"C–H, parting": 1.41, "H–O, forming": 1.15, "C–O, forming": 2.33}, "reaction_energy_eV": {"r²SCAN+rVV10": -1.93, "rev-vdW-DF2": -1.13, "optB88-vdW": -1.27, "spread": "0.80 eV (41%)"}, "vibrations": "estimated", "log10_prefactor_per_second_at_250_C": 13.2}, "other_reactions": [{"equation": "RuO₄ → RuO₃* + O*", "doubts": ["Some of these results are doubtful; see the notes after them."], "r²SCAN+rVV10": {"reaction_energy_eV": -0.9}, "notes_on_the_results": {"doubts": ["At 250 °C its product mostly falls back.", "Its saddle wasn't followed down to the reactants and the products.", "The search moved inhibitors by up to 2.0 Å across the face, and the energies include that. No barrier to those moves was calculated, so the layer may block more than this shows.", "The search drew one of the face's own Cu atoms 2.4 Å up, and the energies include that. No barrier to that was calculated.", "The search drew one of the face's own Cu atoms 2.4 Å up in the products, and the energies include that. No barrier to that was calculated."]}}], "notes_on_the_results": {"doubts": ["The search moved inhibitors by up to 2.0 Å across the face, and the energies include that. No barrier to those moves was calculated, so the layer may block more than this shows."]}}, "SiOCH": {"cell": "1.45 nm², with 113 atoms in the slab and its layer, 1×1 k-points and a cutoff of 540 eV", "not_searched": ["The clean face's reaction O–H* + RuO₄ → O–RuO₃(OH)* wasn't searched here."], "whole_molecule": {"held_by": "no bond or hydrogen bond, going by distances", "shortest_distances_Å": {"its O to an inhibitor's C": 2.83}, "height_of_its_Ru_above_the_undisturbed_layer's_highest_heavy_atom_Å": -1.9, "bader_charge_of_the_bound_molecule_e": -0.04, "binding_energy_eV": {"r²SCAN+rVV10": -0.56, "rev-vdW-DF2": -0.39, "optB88-vdW": -0.62, "HSE06-D3(BJ)": -0.6, "ωB97M-V": -0.54, "spread": "0.23 eV (41%)"}, "vibrations": "estimated", "desorption": {"log10_prefactor_per_second_at_250_C": 15.4, "log10_rate_constant_per_second": {"r²SCAN+rVV10": [10.1, 11.1, 11.8], "rev-vdW-DF2": [12.0, 12.7, "at once"], "optB88-vdW": [9.3, 10.5, 11.3], "HSE06-D3(BJ)": [9.6, 10.7, 11.4], "ωB97M-V": [10.3, 11.3, 11.9], "spread": [2.7, 2.2, null]}}}, "fastest_reaction_by_r²SCAN+rVV10_at_250_C": {"equation": "[CO₂]H* + RuO₄ → [CO₂]ORuO₂(OH)*, where the inhibitor's group is in square brackets", "sort": "an attack at a C–H bond of the inhibitor's, whose carbon is bonded to O", "lengths_at_its_top_Å": {"C–H, parting": 1.31, "H–O, forming": 1.25, "C–O, forming": 2.11}, "reaction_energy_eV": {"r²SCAN+rVV10": -1.98, "rev-vdW-DF2": -1.52, "optB88-vdW": -1.68, "HSE06-D3(BJ)": -2.81, "ωB97M-V": -3.19, "spread": "1.67 eV (84%)"}, "vibrations": "calculated and estimated", "log10_prefactor_per_second_at_250_C": 11.9}, "other_reactions": [{"equation": "C–H* + RuO₄ → C–(RuO₄·H)*", "r²SCAN+rVV10": {"reaction_energy_eV": -1.18}}]}}, "precursor_on_a_layer_with_one_molecule_missing": {"Cu(111)": {"note": "These take the layer as given, though r²SCAN+rVV10 doesn't show it to stay at 150 or 250 or 350 °C.", "cell": "1.48 nm², with 144 atoms in the slab and its layer, 2×2 k-points and a cutoff of 540 eV", "not_searched": ["No further reaction was searched, since in the learned potential the precursor reacts freely with the face itself."], "whole_molecule": {"held_by": "bonding of its O to the face's Cu", "shortest_distances_Å": {"its O to the face's Cu": 1.89}, "height_of_its_Ru_above_the_undisturbed_layer's_highest_heavy_atom_Å": 0.3, "bader_charge_of_the_bound_molecule_e": -1.14, "binding_energy_eV": {"r²SCAN+rVV10": -2.51, "rev-vdW-DF2": -1.74, "optB88-vdW": -1.91, "spread": "0.77 eV (31%)"}, "vibrations": "estimated", "desorption": {"log10_prefactor_per_second_at_250_C": 17.0, "log10_rate_constant_per_second": {"r²SCAN+rVV10": [-12.8, -7.0, -3.2], "rev-vdW-DF2": [-3.5, 0.4, 3.1], "optB88-vdW": [-5.7, -1.3, 1.6], "spread": [9.3, 7.4, 6.3]}}}}, "SiOCH": {"cell": "1.45 nm², with 111 atoms in the slab and its layer, 1×1 k-points and a cutoff of 540 eV", "not_searched": ["The clean face's reaction O–H* + RuO₄ → O–RuO₃(OH)* wasn't searched here."], "whole_molecule": {"held_by": "no bond or hydrogen bond, going by distances", "shortest_distances_Å": {"its O to an inhibitor's C": 2.84}, "height_of_its_Ru_above_the_undisturbed_layer's_highest_heavy_atom_Å": -0.8, "bader_charge_of_the_bound_molecule_e": -0.04, "binding_energy_eV": {"r²SCAN+rVV10": -0.58, "rev-vdW-DF2": -0.43, "optB88-vdW": -0.66, "HSE06-D3(BJ)": -0.64, "ωB97M-V": -0.56, "spread": "0.23 eV (40%)"}, "vibrations": "estimated", "desorption": {"log10_prefactor_per_second_at_250_C": 15.4, "log10_rate_constant_per_second": {"r²SCAN+rVV10": [9.9, 10.9, 11.6], "rev-vdW-DF2": [11.6, 12.4, 12.8], "optB88-vdW": [8.9, 10.1, 11.0], "HSE06-D3(BJ)": [9.1, 10.3, 11.1], "ωB97M-V": [10.0, 11.1, 11.8], "spread": [2.7, 2.3, 1.8]}}}, "fastest_reaction_by_r²SCAN+rVV10_at_250_C": {"equation": "[CO₂]H* + RuO₄ → [CO₂]ORuO₂(OH)*, where the inhibitor's group is in square brackets", "sort": "an attack at a C–H bond of the inhibitor's, whose carbon is bonded to O", "lengths_at_its_top_Å": {"C–H, parting": 1.31, "H–O, forming": 1.25, "C–O, forming": 2.12}, "reaction_energy_eV": {"r²SCAN+rVV10": -1.98, "rev-vdW-DF2": -1.55, "optB88-vdW": -1.7, "HSE06-D3(BJ)": -2.84, "ωB97M-V": -3.2, "spread": "1.65 eV (83%)"}, "vibrations": "calculated and estimated", "log10_prefactor_per_second_at_250_C": 11.9}, "other_reactions": [{"equation": "C–H* + RuO₄ → C–(RuO₄·H)*", "r²SCAN+rVV10": {"reaction_energy_eV": -0.9}}]}}, "comparison": {"about": "These are calculated steps on ideal slabs, and no forecast of whether or where a film grows, even where the methods agree. A rule that we built on such steps called 22 of 50 published cases of selective deposition rightly (44%), where always saying “no selectivity” gets 25. What follows comes from the same states as the rates above. The precursor's uptake is how often an empty site gains it for at least a second. Where the bound molecule stays that long, every collision is assumed to count, less any that a calculated saddle before that state turns back. Otherwise it's the collisions times the chance of its likeliest reaction that leaves its central atom there. It has a range where a product can fall back or carry that atom off, or where the whole molecule, if it ignored its neighbours, would fill most sites but leaves within a second, as the further step that uses that state up takes a second or no time. Where r²SCAN+rVV10 has a by-product leave within that second, its calculated exit is the further step, and gives no range. By our own criterion the inhibitor stays where a lone molecule takes the layer's form within 100 s at 100 Pa, and then can't return to the gas within a second. A form that loses an H to a metal, or an acidic one to a bare metallic nitride's N or a metal's adsorbed O (whose hop to the metal is assumed), stays instead unless it's over 0.2 eV uphill in free energy, with that H adsorbed or gone as H₂ at 0.1 Pa, and always where we lack the H's energy. The layer is then taken to be complete, unless heat removes one of its molecules, or takes one over the top of a scission on a metal (other than a β hydrogen's), within a second, which may only thin it, and the precursor then has no rate. Nor has it where a form that wouldn't last crosses such a top, or loses one of two fragments other than H, sooner than it returns to the gas. Otherwise, where no form stays the surface is taken to be clean, though a few molecules may still break there, and where only another form does, whose layer wasn't calculated, the precursor has no rate. A layer is full by our own cut-off on what a further molecule gains, and a missing molecule's site is as it was before the inhibitor came. Further bonds, cross-links and reactions of a molecule's leftover ligands are left out, and only a few sorts of loss were searched. A form that has given off a by-product is assumed not to return, though on a hydroxylated oxide it might, by taking a neighbouring OH's proton.", "the_inhibitor's_fate": {"Cu(111)": {"r²SCAN+rVV10": ["thins or decomposes", "thins or decomposes", "thins or decomposes"], "rev-vdW-DF2": ["thins or decomposes", "thins or decomposes", "thins or decomposes"], "optB88-vdW": ["thins or decomposes", "thins or decomposes", "thins or decomposes"]}, "SiOCH": {"note": "These leave out its decomposition, which has no calculated rate.", "r²SCAN+rVV10": ["stays but may not fill its layer", "stays but may not fill its layer", "stays but may not fill its layer"], "rev-vdW-DF2": ["reacts too slowly to stay", "reacts too slowly to stay", "stays but may not fill its layer"], "optB88-vdW": ["reacts too slowly to stay", "stays but may not fill its layer", "stays but may not fill its layer"], "HSE06-D3(BJ)": ["reacts too slowly to stay", "reacts too slowly to stay", "reacts too slowly to stay"], "ωB97M-V": ["reacts too slowly to stay", "reacts too slowly to stay", "reacts too slowly to stay"]}}, "log10_of_the_precursor's_uptake_on_Cu(111)_over_that_on_SiOCH": {"without the inhibitor": {"r²SCAN+rVV10": [13.2, 11.5, 10.2], "rev-vdW-DF2": [13.8, 11.9, 10.6], "optB88-vdW": [12.0, 10.5, 9.5], "spread": [1.8, 1.4, 1.1]}}, "at_250_C": {"the inhibitor": "By r²SCAN+rVV10, on Cu(111) the inhibitor thins or decomposes, and on SiOCH it stays but may not fill its layer. On Cu(111) the layer's form lasts only if the H that it loses is carried off. On Cu(111) heat removes a better-held molecule of the layer in very roughly 10^-6 s (CHO₂* → H* + CO₂, +0.7 eV). What that leaves can differ from the calculated gap. On SiOCH the full layer's free energy is about 0.3 eV a cell above that of 1 of its 2 molecules, with its by-product at 0.1 Pa, so it may not fill. On SiOCH the layer that we call full hides only 18% of the face, not counting any groups of the face's own. On SiOCH no rate is given for the layer's loss by heat. By rev-vdW-DF2, HSE06-D3(BJ) and ωB97M-V, on SiOCH it reacts too slowly to stay.", "without the inhibitor": "By r²SCAN+rVV10, on Cu(111) the precursor binds by 3.6 eV and stays, and is assumed to be taken up at every collision, which is an upper limit, as any barrier on its way in is left out. On SiOCH the precursor is taken up by reacting (C–H* + RuO₄ → C–(RuO₄·H)*), at about 10^-7 s⁻¹. On SiOCH a reaction whose path wasn't found could be faster. Its calculated uptake is at least tenfold faster on Cu(111) by all 3 methods."}}}